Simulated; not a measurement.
{"step": "2 NH2* → NH3* + NH*", "face": "Rh(111)", "about": "Part of a network of reactions for the thermal atomic layer deposition of Rh on itself. The slab was cut from the crystal at rev-vdW-DF2's lattice (a = 3.811 Å), and is 6.6 Å thick, with its lowest 50% of atoms held. In rev-vdW-DF2's tests of this slab with Cl, CO and an adatom, a finer k-mesh than the energies' moved an energy of adsorption by up to 0.01 eV (0.6%), a wider cell (where the site was the same) by 0.04 eV (2.1%), and more held layers by 0.06 eV (3.0%), where the percentages are of those energies' mean size. The clean slab has no moment in rev-vdW-DF2, but r²SCAN+rVV10 has a magnetic state that is 3 meV an atom lower, which isn't used.", "method": "Plane-wave PAW DFT in our DFT code. rev-vdW-DF2 made the structures and vibrations, from starts that learned potentials proposed, and r²SCAN+rVV10, optB88-vdW and RPBE are single points on those structures. optB88-vdW is close kin to rev-vdW-DF2, so their agreement shows little, and RPBE has no dispersion, so it binds large fragments too weakly. A star marks what is adsorbed. Each fragment is alone in its cell on a clean face, where a film that grows is crowded and rough. Energies are electronic, with no zero-point energy unless they say so. The slab is Rh64, with its lowest 32 atoms held, in a cell of 1.01 nm² by 22.5 Å, with a dipole correction. Its k-mesh is 2×2 shifted for structures and 3×3 shifted for energies, which are extrapolated from a Gaussian smearing of 0.2 eV. Each energy had a search for lower electronic states. rev-vdW-DF2's also tested for a magnet, and the other methods have spin only where it found one. Wavenumbers are with the slab held still, so by the reduced mass the stretch of a bond to one of its atoms is too low, by up to about half where that atom is much the lighter. Reactants and products are each at their lowest found, and apart, from runs that aren't among those timed here. Atoms count as bonded within 1.22 times the sum of their covalent radii plus 0.1 Å, and hollows of different stacking aren't told apart.", "search": "The learned potential PET-MAD began 18 scans and 40 guesses with the bonds half made, and refined the lowest, which it also tried at 24 other places. Another learned potential climbed from 32 copies of the lowest tops. DFT tried 1 of the lowest paths, and a lower one may exist. Moves between sites and conformers are taken to be faster than the step. One calculator jumped between all these structures, which is the likely cause of any warning on its trajectory's energy.", "known_errors": ["Against 15 barriers of small molecules on Ru, Rh, Ir and NiAl, derived from measurements (three are those of functionals that match molecular beams, one of them RPBE), the mean absolute error was 0.41 eV (46% of the mean size) in rev-vdW-DF2, 0.50 (55%) in r²SCAN+rVV10, 0.35 (39%) in optB88-vdW and 0.16 (18%) in RPBE. On average rev-vdW-DF2 put the 7 from the gas 0.56 eV (77%) too low, the 5 splittings on the surface 0.29 eV (31%) too low and the 3 recombinations 0.28 eV (22%) too high. In rev-vdW-DF2, 29 differences between them of over 0.2 eV (0.87 on average) were 58% off, and 86% had the right sign. So rev-vdW-DF2 missed our pass mark (0.2 eV and 25%, with differences under 50% off and 85% right in sign). RPBE met it. Trends between faces are barely tested. No measured case had a halogen, a precursor or a large ligand, or was on Mo or a silicide.", "A random 162 steps were searched again on PET-MAD alone, about three times as hard and from another seed. In rev-vdW-DF2 its top was over 0.1 eV lower (about 14% of a typical barrier) in 24, and that much higher in 11. Only 10 of the lower ones were converged saddles that lead to the products, and those were at most 0.5 eV lower.", "As a test of the program alone, VASP made r²SCAN+rVV10 single points on the same structures for 1099 steps of smaller fragments without spin. Its barriers differed from our DFT code's by a mean 0.004 eV (0.6% of their mean size), and by at most 0.03."], "outcome": "The top is a saddle that was converged on DFT's forces, with a negative curvature along its mode. DFT relaxations from its two sides gave the structures before and after it. Those could stop at 0.05 eV/Å, so either may be a shelf and no true minimum.", "top_above_the_reactants_eV": {"rev-vdW-DF2": 0.74, "r²SCAN+rVV10": 0.8, "optB88-vdW": 0.75, "RPBE": 0.69, "range": "0.11 eV, 15% of their mean size (0.06 eV without RPBE)"}, "reaction_energy_eV": {"rev-vdW-DF2": -0.42, "r²SCAN+rVV10": -0.39, "optB88-vdW": -0.41, "RPBE": -0.48, "range": "0.09 eV, 21% of their mean size (0.03 eV without RPBE)", "signs": "agree"}, "rates": {"about": "By transition-state theory, at kT/h over the highest in free energy of the top and the two sides, with no tunnelling, diffusion or count of equivalent paths. Where two fragments meet, a constant is per site, and is to be multiplied by both coverages. The adsorbate's atoms vibrate harmonically on a rigid slab, with imaginary modes and those under 50 cm⁻¹ raised to that, which understates the entropy of what is loosely bound.", "°C": [200, 300, 400], "forward": {"rev-vdW-DF2_zero_point_change_to_the_top_eV": -0.15, "rev-vdW-DF2_prefactor_over_the_top_at_300_°C_per_s": "9.8e+12", "log10_rate_constant_per_s": {"rev-vdW-DF2": [6.7, 7.8, 8.6], "r²SCAN+rVV10": [6.0, 7.2, 8.1], "optB88-vdW": [6.5, 7.7, 8.5], "RPBE": [7.1, 8.2, 8.9], "range": [1.1, 1.0, 0.8], "range_without_RPBE": [0.7, 0.6, 0.5]}}, "backward": {"rev-vdW-DF2_zero_point_change_to_the_top_eV": -0.15, "rev-vdW-DF2_prefactor_over_the_top_at_300_°C_per_s": "1.2e+12", "log10_rate_constant_per_s": {"rev-vdW-DF2": [1.4, 3.3, 4.6], "r²SCAN+rVV10": [1.0, 2.9, 4.3], "optB88-vdW": [1.4, 3.2, 4.6], "RPBE": [1.1, 3.1, 4.4], "range": [0.4, 0.4, 0.3], "range_without_RPBE": [0.4, 0.4, 0.3]}}}, "in_rev-vdW-DF2": {"apart": {"NH2*": "N to 2 Rh", "NH3*": "N to 1 Rh", "NH*": "N to 3 Rh"}, "along_the_path": {"before": {"eV_against_the_top_on_the_structures_mesh": -0.1, "parting_N1–H2_Å": 1.04, "forming_H2–N4_Å": 1.95, "bonded": "N to 2 Rh; N to 1 Rh"}, "top": {"eV_against_the_top_on_the_structures_mesh": 0.0, "parting_N1–H2_Å": 1.21, "forming_H2–N4_Å": 1.38, "bonded": "N to 2 Rh; N to 1 Rh"}, "after": {"eV_against_the_top_on_the_structures_mesh": -1.08, "parting_N1–H2_Å": 2.64, "forming_H2–N4_Å": 1.02, "bonded": "N to 3 Rh; N to 1 Rh"}}, "at_the_top": {"bonds_to_the_slab_Å": {"N1–Rh(s)": [2.03, 2.03], "N4–Rh(s)": [2.06]}, "own_bonds_Å": {"N1–H2": 1.21, "N1–H3": 1.03, "N4–H5": 1.02, "N4–H6": 1.02}, "bader_charge_e": -0.45, "bader_charges_e": {"N1": -0.99, "H2": 0.48, "H3": 0.35, "N4": -1.0, "H5": 0.35, "H6": 0.35}, "work_function_eV": {"clean": 5.43, "with_it": 4.81}, "d_band_centre_of_the_bonded_atoms_when_clean_eV": -1.77, "largest_move_of_a_slab_atom_Å": 0.12, "wavenumbers_cm-1": "1042i 130 166 325 404 442 512 626 733 737 764 850 1320 1464 1542 3294 3334 3432", "structure_Å": "N1 0.00 0.00 1.60; H2 0.95 -0.55 2.12; H3 -0.72 0.42 2.20; N4 2.14 -1.24 2.14; H5 2.94 -0.74 2.56; H6 2.11 -2.17 2.56; Rh(s) 0.84 1.07 0.08; Rh(s) -0.51 -1.26 0.08; Rh(s) 2.28 -1.31 0.09"}}, "run_times": ["a search for a fragment's poses with the learned potential PET-MAD (67 atoms): 59 s on 16 vCPUs (AMD EPYC).", "a search for a step's saddles with the learned potential PET-MAD (70 atoms): 722 s on 16 vCPUs (Intel Xeon 6975P-C).", "rev-vdW-DF2 search for a saddle and its ends in our DFT code, with the learned potential PET-MAD choosing the steps (70 atoms): 501 s on 16 vCPUs (AMD EPYC 9755).", "rev-vdW-DF2 relaxation of a slab in our DFT code (64 atoms): 27 s on 16 vCPUs (AMD EPYC).", "rev-vdW-DF2 single point on a slab in our DFT code, with a search for lower electronic states, 3 runs (64 to 70 atoms): 21 to 542 s each on 16 vCPUs (AMD EPYC, AMD EPYC 9755).", "r²SCAN+rVV10 single point on a slab in our DFT code, with a search for lower electronic states, 2 runs (64 to 70 atoms): 103 to 250 s each on 16 vCPUs (AMD EPYC, AMD EPYC 9755).", "optB88-vdW single point on a slab in our DFT code, with a search for lower electronic states, 2 runs (64 to 70 atoms): 43 to 100 s each on 16 vCPUs (AMD EPYC, AMD EPYC 9755).", "RPBE single point on a slab in our DFT code, with a search for lower electronic states, 2 runs (64 to 70 atoms): 26 to 75 s each on 16 vCPUs (AMD EPYC, AMD EPYC 9755).", "searches for saddles and their ends with a learned potential, and not DFT (70 atoms): 14 s on one shared H100.", "rev-vdW-DF2 force constants of an adsorbate by finite differences in our DFT code (70 atoms): 850 s on 16 vCPUs (AMD EPYC 9755)."]}